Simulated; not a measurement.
{"formula": "KH2AsO4", "space_group": "I-42d", "property": "refractive index and optical absorption", "method": {"name": "r²SCAN by independent particles, moved to HSE06's gap, without excitons, local fields, phonons or spin–orbit coupling", "program": "dft", "known_error": "In our tests on 54 crystals with direct gaps over 1.2 eV, it missed the refractive index measured below the gap by 3% on average, while Abbe numbers were about a quarter too high, and absorption near the edge was often only half the measured."}, "notes": ["The onsets share the error of HSE06's gap. In our tests on 19 crystals other than halides to which it gave over 6 eV, HSE06 missed the measured gap, mostly an edge of absorption, by 0.65 eV on average, and was usually too narrow.", "The remaining notes are on the crystal's structure and ground state.", "The gap in r²SCAN is typically 20 to 30% too narrow, by our tests."], "caution": "The crystal's structure or ground state is in some doubt; see the notes after the results.", "structure": {"cell": {"a": 7.585, "c": 7.111}, "sites": [["K", "4a", 0, 0, 0], ["H", "8d", 0.3442, 0.25, 0.125], ["As", "4b", 0, 0, 0.5], ["O", "16e", 0.0915, 0.6585, 0.8865]], "relaxed_in": "r²SCAN", "starting_structure": "a calculated one from the Materials Project"}, "values": {"refractive_index_at_long_wavelengths": 1.58, "electronic_permittivity": 2.51, "refractive_index_at_589_nm": 1.6, "refractive_index_at_589_nm_by_polarisation": {"across c": 1.61, "along c": 1.56}, "birefringence_at_long_wavelengths": 0.051, "birefringence_at_589_nm": 0.053, "abbe_number": 62, "onset_of_direct_absorption_at_1_per_μm_eV": 6.65, "onset_above_band_gap_eV": 0.29, "onset_of_direct_absorption_at_10_per_μm_eV": 7.21, "direct_absorption_at_589_nm_per_μm": 0, "efficiency_of_an_ideal_solar_cell_0.5_μm_thick_by_direct_absorption_percent": 0.0}, "measured": ["Measured: refractive index 1.5674 (tetragonal, anisotropic crystal).", "Measured: refractive index 1.571 (tetragonal, at 546 nm, in the basal plane, 298 K).", "Measured: refractive index 1.518 (at 589.3 nm, along c).", "Measured: refractive index 1.5632 (tetragonal, single crystal, at 656 nm, in the basal plane).", "Measured: refractive index 1.5146 (tetragonal, single crystal, at 656 nm, along c).", "Measured: refractive index 1.567.", "Measured: refractive index 1.567 (at 589.3 nm, in the basal plane).", "Measured: refractive index 1.5252 (tetragonal, single crystal, at 486.1 nm, along c)."], "ground_state": {"method": "r²SCAN", "program": "dft", "energy_above_hull_meV_per_atom": 11, "magnetic_order": "none"}, "notes_on_the_results": {"notes": ["Every transition is moved up by 1.23 eV, which makes the least direct gap 6.39 eV, as in HSE06. The band gap in HSE06 is 6.35 eV, and without phonons nothing is absorbed between the two.", "The transition across r²SCAN's least direct gap, at Γ, is forbidden or nearly so: its Kane energy 2|p|²/m is under 0.01 eV. The first transition at that point whose mean Kane energy is 1 eV or more lies 0.23 eV higher.", "Some polarisation reaches 1 per μm at 6.63 eV, and at 6.75 eV all of them do, a spread of 0.12 eV. By axis, it is first reached at 6.63 eV across c and 6.75 eV along c.", "Up to 13 eV, the mean ε₂, smoothed by 0.1 eV, has peaks of 1.8 at 8.3 eV, 3.0 at 10.9 eV and 2.5 at 12.0 eV.", "The remaining notes are on the crystal's structure and ground state.", "The crystal lies 11 meV per atom above another structure of this formula, one from the Materials Project in space group Fdd2."]}, "run_times": {"this_property": ["HSE06 single point with band energies (16 atoms, 3×3×3 k-mesh, bands at 5 k-points): 19 s on 16 vCPUs (Intel Xeon).", "r²SCAN single point with independent-particle optics (16 atoms, 5×5×5 k-mesh, 96 bands, k·p interpolation between the k-points): 45 s on 4 vCPUs (Intel Xeon).", "r²SCAN single point with independent-particle optics (16 atoms, 5×5×5 k-mesh, 1 k-point for the optics, 30 empty bands): 17 s on 4 vCPUs (Intel Xeon).", "Together these used 9.2 vCPU-minutes."]}}